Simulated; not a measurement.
{"series": "Guests making the same hops into vacancies of amorphous Ta₂N, in which only the guest changes", "guest": "In", "host": "amorphous Ta₂N", "what": "One In atom on a site of Ta, hopping into a vacancy of that site's element beside it. A real glass needn't diffuse by vacancies, which can close up, above all when it's warm.", "method": "Plane-wave PAW DFT in our DFT code, in neutral cells at the host's own lattice, with a Gaussian smearing of 0.1 eV and no vibrational terms. r²SCAN relaxed the atoms to about 0.025 eV/Å, and ran climbing-image elastic bands to 0.06, at the one k-point (¼, ¼, ¼) and without the program's default test that a top has only one unstable direction. Its energies are single points with a search for lower electronic states, on a shifted 2×2×2 mesh, with a smooth cutoff centred on 510 eV, and are extrapolated to no smearing. PBEsol and RPBE have the same structures, scaled to the host's volume in that functional, with no relaxation or search of their own, so a very low barrier can come out negative. They start from r²SCAN's state, or for a foreign guest from V to Ni afresh, with a moment on it.", "search": "The learned potential PET-MAD-S 1.6 tried 24 random vacancies, each with up to three of its nearest like atoms. 23 stayed open at both ends of a hop with a barrier, and each took its easiest such hop. r²SCAN ran 12 of them for the host's own atom, and these are among those that it confirmed. So they aren't a fair sample of all its sites, and probably favour that atom over a guest. A guest starts from that atom's band. The potential also relaxed three bowed paths for it, and r²SCAN ran the lowest that went another way, if that was about as low. Other neighbours' hops, and the vacancy's way back round the guest, weren't tried.", "definitions": "The substitution energy is that of exchanging a host atom for the guest, with both elements as reservoirs. It and the binding count from any lower state to which the host relaxed once its atom was put back (host_settled_by_eV). A vacancy's formation energy is against its own element too. The binding is positive where the guest makes the vacancy cheaper to form. The barrier is the path's top over its start. The activation over the host's own atom is the guest's barrier, less that atom's on the same hop and less the binding. An element's reference is its crystal, relaxed in each functional: body-centred tetragonal In; body-centred cubic Ta. A rate is (kT/h) exp(−barrier/kT), with that prefactor assumed, for a guest that is already at the start. It ignores the hop back, and so is no rate of diffusion. Neighbours lie within 0.45 Å of the sum of the two covalent radii. Charges and volumes are Bader's, and are null where the program warned of unstable basins at or beside the guest, and for Be, whose charges proved erratic. Moments are Hirshfeld's, and in a host that is otherwise no magnet a small one on the cell alone may be an artefact. atoms_near lists those within 3.6 Å of the guest, by their x, y and z from it in Å. band is at the one k-point, and gives each image's distance of the guest from its start in Å, and its energy in eV. Of the other bands, an unfinished one was usually stopped as too high, so its top is no saddle, and one to no well ends under 0.05 eV below its top. band's_warnings are the program's own codes. estimated_change_at_a_relaxed_volume_eV comes from the pressures and the bulk modulus, and isn't included in any value.", "lab_check": "This sort of host hasn't been checked. In metallic glasses, changes between guests in the main method's mean activation over the host's own atom missed those in measured activation energies of diffusion by 105% of their size.", "known_errors": "Sites differ, and one guest's barriers in one host scatter by a median 60% of their mean. A missed path leaves a barrier too high. Twice as many bowed paths from another seed moved 48 barriers by a mean of 0.000 eV (0.0% of their mean size). Going from the one k-point to the mesh moved 1309 barriers of voids and vacancies by a mean of 0.05 eV (5% of their mean size), and a 3×3×3 mesh then moved 16 voids' barriers by a mean of 0.02 eV (1% of their mean size). VASP's r²SCAN, on the same structures, differed from 23 barriers by a mean of 0.005 eV (0.5% of their mean size). The test of a top's order left 13 voids' barriers unchanged, 12 of them in metallic glasses. Three more, in trial cells of nitrides, gave no comparison, as the repeat found a lower start. No larger cell was tried.", "the_host": {"cells": "3 periodic cells with no surface, chosen from four or five for a low energy and no strong Bragg peak, though so small a cell can be partly ordered or demixed. Learned potentials quenched them from the melt (NEP89, under 1 GPa, at about 600 K/ps; PET-MAD-S 1.6 at about 3000 K/ps), with springs to keep hot anions from pairing. The learned PET-MAD-S 1.6 annealed each briefly and kept whichever of 460 or more local disturbances, swaps of unlike atoms among them, lowered it, and r²SCAN relaxed it to about zero stress. Such a glass can still settle further, and a deposited film can be more porous, less pure or crystalline.", "atoms_in_a_cell": {"N": 36, "Ta": 72}, "in_r²SCAN_without_spin": {"density_g_cm3": 14.87, "one_cell's_rough_bulk_modulus_GPa": 240, "states_at_the_Fermi_level_per_eV_and_atom": 0.42, "mean_Bader_charges_e": {"N": -1.76, "Ta": 0.88}}}, "over_the_hops": {"on_Ta_sites": {"substitution_energy_eV": {"count": 4, "mean": {"r²SCAN": 2.2, "PBEsol": 2.31, "RPBE": 2.28}, "r²SCAN's_range": [0.73, 3.59], "r²SCAN's_standard_error": 0.77, "methods'_agreement_beyond_0.05_eV": {"on_each_member's_sign": {"agree": 4, "disagree": 0}, "on_each_pair's_order": {"agree": 5, "disagree": 0, "too_close_to_tell": 1}}}, "binding_to_the_vacancy_eV": {"count": 1, "mean": {"r²SCAN": 0.9, "PBEsol": 0.92, "RPBE": 0.98}, "methods'_agreement_beyond_0.05_eV": {"on_each_member's_sign": {"agree": 1, "disagree": 0}}}, "barrier_eV": null, "activation_over_the_host's_own_atom_eV": null}}, "hops": [{"hop": 1, "cell": 1, "between_sites_of": "Ta", "no_barrier": "From both sites the guest relaxed to within 1 Å of one place, so it makes no hop between them.", "no_binding": "The guest's places with and without the vacancy are 3.0 Å apart, so the difference between two sites would count as binding.", "doubts": ["At the start, the guest lies over 1 Å from its place in the hop of the host's own atom."], "substitution_energy_eV": {"r²SCAN": 0.73, "PBEsol": 0.95, "RPBE": 0.8}, "barrier_of_the_host's_own_atom_eV": {"r²SCAN": 0.29, "PBEsol": 0.47, "RPBE": 0.35}, "vacancy's_formation_energy_with_no_guest_eV": {"r²SCAN": 2.66, "PBEsol": 2.77, "RPBE": 2.37}, "in_r²SCAN": {"with_no_vacancy": {"distance_from_the_site_Å": 0.9, "neighbours": {"Ta": {"count": 9, "shortest_Å": 2.8, "mean_Å": 3.04}}, "charge_e": -0.44, "volume_Å³": 22.7, "moment_μB": 0.0}, "at_the_start": {"neighbours": {"N": {"count": 2, "shortest_Å": 2.21, "mean_Å": 2.28}, "Ta": {"count": 8, "shortest_Å": 2.61, "mean_Å": 2.97}}, "charge_e": 0.19, "volume_Å³": 18.9, "moment_μB": 0.0}}}, {"hop": 2, "cell": 1, "between_sites_of": "Ta", "no_barrier": "From both sites the guest relaxed to within 1 Å of one place, so it makes no hop between them.", "no_binding": "The guest's places with and without the vacancy are 3.2 Å apart, so the difference between two sites would count as binding.", "doubts": ["At the start, the guest lies over 1 Å from its place in the hop of the host's own atom."], "substitution_energy_eV": {"r²SCAN": 3.49, "PBEsol": 3.5, "RPBE": 3.5}, "barrier_of_the_host's_own_atom_eV": {"r²SCAN": 1.17, "PBEsol": 1.09, "RPBE": 1.15}, "vacancy's_formation_energy_with_no_guest_eV": {"PBEsol": 1.79, "RPBE": 1.34}, "in_r²SCAN": {"with_no_vacancy": {"distance_from_the_site_Å": 0.3, "neighbours": {"N": {"count": 3, "shortest_Å": 2.23, "mean_Å": 2.38}, "Ta": {"count": 11, "shortest_Å": 2.78, "mean_Å": 3.11}}, "charge_e": 0.53, "volume_Å³": 15.9, "moment_μB": 0.0}, "at_the_start": {"neighbours": {"N": {"count": 2, "shortest_Å": 2.31, "mean_Å": 2.38}, "Ta": {"count": 9, "shortest_Å": 2.75, "mean_Å": 3.07}}, "charge_e": 0.2, "volume_Å³": 19.3, "moment_μB": 0.0, "atoms_near": "N 2.00 -0.99 0.59; N -0.96 -2.24 -0.37; Ta -1.29 2.17 1.10; Ta 1.16 -2.43 -0.74; Ta 1.08 2.52 -1.00; Ta -1.38 1.65 -2.04; Ta -2.97 0.02 0.60; N 2.56 0.89 -1.50; N 0.94 0.58 2.95; Ta 1.36 -1.29 2.58; Ta -0.94 -2.61 1.70; Ta 3.15 0.85 0.52; Ta 1.41 2.29 2.11; N -2.45 -1.22 2.09; N -0.94 3.28 -0.59; N -0.57 0.53 -3.50"}}}, {"hop": 3, "cell": 2, "between_sites_of": "Ta", "no_barrier": "From both sites the guest relaxed to within 1 Å of one place, so it makes no hop between them.", "substitution_energy_eV": {"r²SCAN": 1.0, "PBEsol": 0.98, "RPBE": 1.18}, "binding_to_the_vacancy_eV": {"r²SCAN": 0.9, "PBEsol": 0.92, "RPBE": 0.98}, "barrier_of_the_host's_own_atom_eV": {"r²SCAN": 0.72, "PBEsol": 0.58, "RPBE": 0.71}, "vacancy's_formation_energy_with_no_guest_eV": {"r²SCAN": 1.71, "PBEsol": 1.98, "RPBE": 1.4}, "in_r²SCAN": {"with_no_vacancy": {"distance_from_the_site_Å": 0.1, "neighbours": {"N": {"count": 1, "shortest_Å": 2.39, "mean_Å": 2.39}, "Ta": {"count": 9, "shortest_Å": 2.77, "mean_Å": 2.97}}, "charge_e": -0.41, "volume_Å³": 20.5, "moment_μB": 0.0}, "at_the_start": {"neighbours": {"N": {"count": 1, "shortest_Å": 2.46, "mean_Å": 2.46}, "Ta": {"count": 9, "shortest_Å": 2.93, "mean_Å": 3.2}}, "charge_e": -0.01, "volume_Å³": 22.8, "moment_μB": 0.0, "atoms_near": "N 1.13 -1.50 -1.59; N -0.95 2.28 0.89; Ta -0.57 2.45 -1.51; Ta -0.64 -1.36 2.54; Ta 2.48 0.15 -1.68; Ta -2.51 -1.77 0.12; Ta 1.02 -2.92 -0.07; N -2.03 -1.79 -1.87; Ta -3.05 1.04 0.74; N 0.09 0.43 3.33; Ta -2.65 0.19 -2.15; N -2.59 2.00 -1.10; Ta 0.85 3.00 1.58; Ta 0.00 -1.06 -3.37"}}}, {"hop": 4, "cell": 3, "between_sites_of": "Ta", "no_barrier": "From both sites the guest relaxed to within 1 Å of one place, so it makes no hop between them.", "no_binding": "The guest's places with and without the vacancy are 2.8 Å apart, so the difference between two sites would count as binding.", "doubts": ["At the start, the guest lies over 1 Å from its place in the hop of the host's own atom."], "substitution_energy_eV": {"r²SCAN": 3.59, "PBEsol": 3.81, "RPBE": 3.63}, "barrier_of_the_host's_own_atom_eV": {"r²SCAN": 0.5, "PBEsol": 0.61, "RPBE": 0.48}, "vacancy's_formation_energy_with_no_guest_eV": {"PBEsol": 2.78, "RPBE": 2.59}, "in_r²SCAN": {"with_no_vacancy": {"distance_from_the_site_Å": 0.1, "neighbours": {"N": {"count": 5, "shortest_Å": 2.25, "mean_Å": 2.31}, "Ta": {"count": 9, "shortest_Å": 2.71, "mean_Å": 3.08}}, "charge_e": 1.06, "volume_Å³": 13.7, "moment_μB": 0.0}, "at_the_start": {"neighbours": {"N": {"count": 1, "shortest_Å": 2.38, "mean_Å": 2.38}, "Ta": {"count": 10, "shortest_Å": 2.83, "mean_Å": 3.03}}, "charge_e": -0.25, "volume_Å³": 20.8, "moment_μB": 0.0, "atoms_near": "N -0.64 -1.14 -1.98; Ta 2.66 -0.70 0.65; Ta -2.45 0.05 -1.57; Ta 0.14 -0.27 2.93; Ta -1.44 2.61 -0.03; Ta -2.58 -0.95 1.20; Ta 1.11 -2.45 -1.36; Ta 2.35 1.49 -1.24; Ta 0.52 -2.64 1.44; Ta 1.64 1.97 1.83; N -0.19 1.81 2.77; N -1.63 2.05 -2.09; Ta -1.64 -2.77 -1.03"}}}], "run_times": ["r²SCAN relaxations and elastic bands in our DFT code, for a hop into a vacancy, 5 runs (107 atoms): 21 to 65 s each on one H200.", "searches for lower electronic states, and single points in r²SCAN, PBEsol and RPBE, in our DFT code, 11 runs (107 to 108 atoms): 42 to 171 s each on one H200.", "a search for paths on the learned potential PET-MAD-S 1.6, 4 runs (107 atoms): 63 to 951 s each on 4 vCPUs (AMD EPYC).", "r²SCAN relaxations and elastic bands in our DFT code, for a hop into a vacancy, 3 runs (107 atoms): 261 to 359 s each on 16 vCPUs (AMD EPYC).", "r²SCAN relaxations in our DFT code, of a guest on the host's site, 4 runs (108 atoms): 377 to 1,075 s each on 8 vCPUs (AMD EPYC).", "searches for lower electronic states, and single points in r²SCAN, PBEsol and RPBE, in our DFT code, 3 runs (108 atoms): 1,365 to 1,683 s each on 16 vCPUs (AMD EPYC).", "r²SCAN relaxation of an element's crystal in our DFT code, 2 runs (1 atoms): 11 to 19 s each on 8 vCPUs (AMD EPYC).", "PBEsol relaxation of an element's crystal in our DFT code, 2 runs (1 atoms): 8 to 16 s each on 8 vCPUs (AMD EPYC).", "RPBE relaxation of an element's crystal in our DFT code, 2 runs (1 atoms): 9 to 20 s each on 8 vCPUs (AMD EPYC).", "searches for lower electronic states, and single points in r²SCAN, PBEsol and RPBE, in our DFT code (108 atoms): 56 s on one H100."]}